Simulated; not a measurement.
{"formula": "Zr3AgO", "space_group": "Cmcm", "property": "plasma frequency and Fermi velocity", "method": {"name": "r²SCAN", "program": "The DFT code and BoltzTraP2 26.3.1", "known_error": "In our tests on 28 metals, its plasma frequencies missed the measured ones by 13% in the median and were mostly too high, most of all in the magnets Fe and FeSn, at 1.7 and 2.6 times the measured."}, "notes": ["BoltzTraP2 interpolated the bands from 551 irreducible k-points. The sums over the Fermi surface are at 300 K, without spin–orbit coupling. The plasma frequency is Drude's, unscreened. All electrons are taken to have one mean free path λ, which isn't calculated. Correlations that make electrons heavier are left out."], "structure": {"cell": {"a": 3.38, "b": 11.487, "c": 9.071}, "sites": [["Zr", "4c", 0, 0.0446, 0.25], ["Zr", "8f", 0, 0.3742, 0.0447], ["Ag", "4c", 0, 0.7503, 0.25], ["O", "4a", 0, 0, 0]], "relaxed_in": "r²SCAN", "starting_structure": "a calculated one from the Alexandria database"}, "values": {"plasma_frequency_eV": 2.7, "rms_fermi_velocity_1e5_m_per_s": 3.03, "resistivity_times_mean_free_path_1e-16_ohm_m2": 22.4, "lowest_plasma_frequency_eV": 1.83, "highest_plasma_frequency_eV": 3.84, "resistivity_times_mean_free_path_along_best_axis_1e-16_ohm_m2": 12.1, "resistivity_times_mean_free_path_along_worst_axis_1e-16_ohm_m2": 39.3}, "ground_state": {"method": "r²SCAN", "program": "dft", "energy_above_hull_meV_per_atom": 48, "magnetic_order": "none"}, "notes_on_the_results": {"notes": ["The plasma frequency is 3.84 eV along a, 1.94 along c and 1.83 along b, with a root mean square of 2.70. On their own k-mesh, these sums have 0.53 states per eV and atom at the Fermi level.", "The resistivity times λ is 12.1 × 10⁻¹⁶ Ω m² along a, 38.5 along c and 39.3 along b, with a harmonic mean of 22.4."]}, "run_times": {"this_property": ["r²SCAN single point with band energies, 5 runs (10 atoms, 288 k-points): from 8 s (bands at 88 k-points) to 21 s (bands at 320 k-points) on 16 vCPUs (AMD EPYC), summing to 80 s.", "BoltzTraP2, band interpolation and Boltzmann transport, 3 runs (10 atoms, 7 bands): from 4 s (88 irreducible k-points) to 5 s (551 irreducible k-points) on 4 vCPUs (AMD EPYC), summing to 13 s.", "Together these used 22 vCPU-minutes."]}}